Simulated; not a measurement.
{"material": "AlN with Mg on 25% of the cation sites and Hf on 25% of the cation sites, with the dopants in quasi-random arrangement 2, stress-free", "series": ["AlN with 12 Mg on cation sites and 12 Hf on cation sites, in a cell of 48 formula units, stress-free: the dopants' arrangement changes", "AlN with n Mg on cation sites and n Hf on cation sites, in a cell of 48 formula units, with the dopants in quasi-random arrangement 2, stress-free: the number n changes"], "method": "Plane-wave PAW DFT in our DFT code, with static nuclei, in a neutral periodic cell of 48 formula units, Al24Mg12Hf12N48. Structures were searched with the learned potential PET-MAD, which also proposed the steps, and relaxed on r²SCAN+rVV10's forces at the k-point (¼, ¼, ¼). Values in r²SCAN, PBEsol and LDA are each relaxed again in that functional, on its own lattice, and HSE06's are single points on the r²SCAN+rVV10 structures. Energies, gaps and charges are taken on four k-points that include Γ, after a search for lower electronic states, which also tries spin in the main method, and in the others if the gap is narrow. A gap is between the last filled and the first empty level there, a defect's included. The smooth cutoff is centred at 570 eV, or 510 eV in HSE06. The cell's size and c/a are free, and it keeps its hexagonal shape. The cations are in one fixed quasi-random arrangement. Coordinations are Hoppe's effective ones, with their weighted bond lengths. The dopants' and vacancies' sites aren't searched again in the reversed state, so it can differ in energy. Uniform reversal is a climbing elastic band on which the columns of atoms along c are held in step. The atoms are otherwise free. A barrier is its top over the starting state. That top wasn't tested for a second unstable direction, so a lower way may lie beside it. The polarisation is half the charge that a reversal moves along c, by Berry phases. Those phases, and the images' and the reversed state's energies, are at (¼, ¼, ¼). The steepest slope is the field along c at which the band's own path would run downhill throughout. Nothing is relaxed in a field, so it only estimates the intrinsic coercive field. Real films switch by nuclei and moving walls, at lower fields. The free path holds no atoms, and its barrier depends on the cell's size. It was searched with PET-MAD, on which its way between the saddles rests. The other methods have only the saddle that is highest in the main one.", "known_errors": ["The checks against measurements give mean differences, for r²SCAN+rVV10 unless another method is named. Our marks were set beforehand. A value's is in brackets, and changes between compositions or stresses have to be within 50% of their size, with 80% going the right way.", "The polarisation, against the remanent one of AlScN, AlBN, AlYN, AlGdN, GaScN and ZnMgO films: 7% off on 15 values (mark 10%); the changes are 37% off; 6 of 6 go the right way. This met our marks.", "The steepest slope of a uniform reversal's energy against its polarisation, in stress-free cells, against alloy films' coercive fields: 4.0 times as large on 9 values (mark 50%). This missed our marks. In clamped AlScN it's 6 times. Films switch by nuclei and moving walls.", "That slope's relative changes, against those of coercive fields: the changes are 39% off; 12 of 14 go the right way. This met our marks.", "Barriers have no measured values. Other dopants weren't checked, nor the effects of vacancies.", "VASP's r²SCAN+rVV10 differs by 1% on 6 barriers (of 228 meV per formula unit on average).", "In undoped crystals, on 24 barriers (of 409 meV per formula unit on average), the differences from the RPA are 3% for r²SCAN+rVV10, 4% for r²SCAN, 8% for PBEsol, 4% for LDA and 2% for HSE06.", "The free path is searched twice, the second time harder, and the lower sound one is kept. ", "Our DFT code warns that the Berry phases' mesh is coarse, but 2×2×4 k-points changed 7 polarisations by 0.2% at most.", "Another quasi-random arrangement of the dopants changed 12 uniform barriers by 4% on average, and 19 meV per formula unit at most."], "starting_state": {"r²SCAN+rVV10": {"a_A": 3.328, "c_A": 4.96, "c_over_a": 1.49, "mean_u": 0.404, "least_and_most_buckling_of_a_column_A": [0.28, 0.63], "volume_per_cation_site_A3": 23.78, "by_element": {"Hf": {"coordination": 4.0, "bond_A": 2.051, "bader_charge_e": 2.32}, "Al": {"coordination": 3.9, "bond_A": 1.907, "bader_charge_e": 2.49}, "Mg": {"coordination": 3.9, "bond_A": 2.077, "bader_charge_e": 1.7}, "N": {"coordination": 3.8, "bond_A": 1.97, "bader_charge_e": -2.25}}}, "gap_eV": {"r²SCAN+rVV10": 2.24, "HSE06": 2.98}}, "uniform_reversal": {"by the layered hexagonal structure": {"motion": "Each buckled layer flattens, and buckles the other way.", "barrier_meV_per_formula_unit": {"r²SCAN+rVV10": 37.4, "r²SCAN": 45.2, "PBEsol": 20.0, "HSE06": 37.8}, "polarisation_uC_per_cm2": {"r²SCAN+rVV10": 95.9, "r²SCAN": 98.4, "PBEsol": 90.4, "LDA": 87.7}, "steepest_slope_as_a_field_there_and_back_MV_per_cm": {"r²SCAN+rVV10": [6.8, 5.3], "r²SCAN": [7.6, 6.2], "PBEsol": [4.4, 3.0], "LDA": [3.8, 3.5]}, "reversed_state's_energy_meV_per_formula_unit": {"r²SCAN+rVV10": -3.2, "r²SCAN": -2.7, "PBEsol": -4.2, "LDA": -4.9}, "r²SCAN+rVV10": {"anions'_mean_travel_against_the_cations_A": 0.941, "effective_charge_of_an_anion_over_that_travel_e": -3.03, "images": {"charge_switched_uC_per_cm2": [0.0, 7.7, 17.3, 28.5, 42.6, 59.7, 90.6, 121.3, 143.2, 160.4, 173.5, 183.4, 191.7], "energy_meV_per_formula_unit": [0.0, 3.3, 12.1, 23.0, 33.0, 37.0, 29.2, 26.6, 24.6, 16.9, 7.1, -0.3, -3.2], "largest_force_left_eV_per_A": 0.05}}, "top": {"r²SCAN+rVV10": {"a_A": 3.444, "c_A": 4.467, "c_over_a": 1.297, "mean_u": 0.4646, "least_and_most_buckling_of_a_column_A": [0.08, 0.21], "volume_per_cation_site_A3": 22.94, "by_element": {"Hf": {"coordination": 4.6, "bond_A": 2.085, "bader_charge_e": 2.34}, "Al": {"coordination": 4.0, "bond_A": 1.942, "bader_charge_e": 2.5}, "Mg": {"coordination": 4.4, "bond_A": 2.108, "bader_charge_e": 1.7}, "N": {"coordination": 4.1, "bond_A": 2.008, "bader_charge_e": -2.26}}}, "gap_eV": {"r²SCAN+rVV10": 1.67, "HSE06": 2.42}}}}, "lowest_free_path_found": {"search": "PET-MAD relaxed 10 paths, towards 1 reversed state. The one that was kept, by its r²SCAN+rVV10 top, began as the route by the layered hexagonal structure, taken as a moving front. It has 3 high summits in PET-MAD, of which r²SCAN+rVV10 refined 1.", "barrier_meV_per_formula_unit": {"r²SCAN+rVV10": 22.9, "r²SCAN": 30.9, "HSE06": 22.9}, "r²SCAN+rVV10": {"barrier_eV_per_cell": 1.1, "barrier_over_the_lowest_uniform_one": 0.61, "columns_at_the_top": {"under a fifth of the way": 0, "on their way": 24, "over four fifths of the way": 0}}, "top": {"r²SCAN+rVV10": {"a_A": 3.462, "c_A": 4.401, "c_over_a": 1.271, "mean_u": 0.4962, "least_and_most_buckling_of_a_column_A": [-0.18, 0.23], "volume_per_cation_site_A3": 22.84, "by_element": {"Hf": {"coordination": 4.7, "bond_A": 2.095, "bader_charge_e": 2.35}, "Al": {"coordination": 4.2, "bond_A": 1.95, "bader_charge_e": 2.51}, "Mg": {"coordination": 4.6, "bond_A": 2.126, "bader_charge_e": 1.71}, "N": {"coordination": 4.3, "bond_A": 2.019, "bader_charge_e": -2.27}}}, "gap_eV": {"r²SCAN+rVV10": 1.66, "HSE06": 2.41}}}, "changes": {"from": "AlN with Mg on 25% of the cation sites and Hf on 25% of the cation sites, stress-free", "the barrier to uniform reversal by the layered hexagonal structure, in meV per formula unit": {"r²SCAN+rVV10": 0.1, "r²SCAN": -0.4, "PBEsol": 0.4, "LDA": 1.0, "HSE06": -0.2, "methods_agree_on_the_sign": "too close to tell"}, "the barrier on the lowest free path found, in meV per formula unit": {"r²SCAN+rVV10": -5.9, "r²SCAN": -8.0, "HSE06": -5.8, "methods_agree_on_the_sign": "yes among these, but there is no value in PBEsol and LDA", "note": "The other case's record lists a doubt on this."}, "the polarisation that reverses by the layered hexagonal structure, in μC/cm²": {"r²SCAN+rVV10": -5.2, "r²SCAN": -4.2, "PBEsol": -7.6, "LDA": -9.1, "methods_agree_on_the_sign": "yes"}}, "r²SCAN+rVV10_structure_at_the_top_by_the_layered_hexagonal_structure": {"cell_A": [[10.331, 0.0, 0.0], [0.0, 11.93, 0.0], [0.0, 0.0, 8.934]], "fractional_positions": {"Hf": "0.0062 0.0008 0.9871; 0.0052 0.4983 0.9575; 0.0148 0.6704 0.2246; 0.3357 0.9982 0.9801; 0.4905 0.2512 0.9744; 0.4887 0.4286 0.2301; 0.6692 0.1681 0.2410; 0.8408 0.4127 0.2319; 0.6675 0.1709 0.7245; 0.8326 0.7455 0.4707; 0.6607 0.6583 0.7367; 0.8344 0.9191 0.7245", "Al": "0.1618 0.2533 0.9886; 0.0117 0.1666 0.2468; 0.1664 0.4145 0.2477; 0.0065 0.0012 0.4897; 0.1696 0.2553 0.4872; 0.1737 0.4111 0.7245; 0.1696 0.7550 0.9699; 0.1730 0.9189 0.2601; 0.0038 0.4982 0.5023; 0.1743 0.7485 0.5021; 0.1732 0.9177 0.7136; 0.4893 0.2610 0.4931; 0.3208 0.1688 0.7192; 0.4893 0.4220 0.7427; 0.3303 0.6685 0.2245; 0.3226 0.5081 0.4922; 0.3296 0.6661 0.7507; 0.6650 0.9938 0.9968; 0.8452 0.2438 0.9749; 0.8458 0.2516 0.4972; 0.8314 0.4106 0.7389; 0.8305 0.7504 0.9958; 0.6594 0.6611 0.2374; 0.6659 0.4893 0.4919", "Mg": "0.0135 0.1695 0.7251; 0.0059 0.6734 0.7319; 0.3228 0.1658 0.2509; 0.3393 0.0026 0.4875; 0.3209 0.5044 0.9777; 0.4988 0.7484 0.9893; 0.4943 0.9051 0.2477; 0.4870 0.7414 0.4799; 0.4939 0.9108 0.7156; 0.6597 0.9937 0.4735; 0.6696 0.4961 0.9801; 0.8383 0.9230 0.2425", "N": "0.0174 0.0062 0.2218; 0.1560 0.2603 0.2225; 0.0029 0.1674 0.4668; 0.1613 0.4196 0.4750; 0.0098 0.9971 0.7165; 0.1750 0.2588 0.7084; 0.0052 0.1725 0.9693; 0.1635 0.4063 0.9549; 0.0119 0.4964 0.2107; 0.1752 0.7638 0.2102; 0.0088 0.6582 0.4658; 0.1563 0.9087 0.4777; 0.9958 0.4924 0.7195; 0.1780 0.7548 0.7183; 0.9995 0.6785 0.9737; 0.1654 0.9088 0.9518; 0.3200 0.9979 0.2127; 0.4972 0.2567 0.2125; 0.3344 0.1842 0.4786; 0.4947 0.4208 0.4691; 0.3192 0.0114 0.7226; 0.4889 0.2582 0.7226; 0.3170 0.1746 0.9556; 0.4935 0.4196 0.9665; 0.3130 0.5031 0.2221; 0.4997 0.7252 0.2186; 0.3128 0.6591 0.4563; 0.4989 0.9088 0.4754; 0.3294 0.5014 0.7122; 0.4902 0.7305 0.7210; 0.3164 0.6706 0.9727; 0.5102 0.9236 0.9627; 0.6682 0.0043 0.2142; 0.8490 0.2412 0.2131; 0.6668 0.1911 0.4725; 0.8411 0.4139 0.4694; 0.6694 0.0064 0.7178; 0.8400 0.2560 0.7172; 0.6773 0.1669 0.9665; 0.8389 0.4023 0.9662; 0.6718 0.5003 0.2214; 0.8290 0.7430 0.2241; 0.6720 0.6452 0.4673; 0.8472 0.9204 0.4740; 0.6644 0.4793 0.7126; 0.8307 0.7489 0.7087; 0.6849 0.6650 0.9664; 0.8294 0.9117 0.9682"}}, "notes_on_the_results": {"doubts": ["In PBEsol and LDA no saddle was found near the free path's top, so it has no value there."]}, "run_times": ["one route's r²SCAN+rVV10 relaxations and elastic bands in our DFT code, with starts and steps from PET-MAD (96 atoms): 690 s on 8 vCPUs (AMD EPYC 9755).", "a search for paths with PET-MAD, and its r²SCAN+rVV10 saddles in our DFT code, 2 runs (96 atoms): 3,950 to 7,398 s each on 16 vCPUs (AMD EPYC 9755, Intel Xeon Platinum 8259CL).", "r²SCAN+rVV10 single points in our DFT code, with a search for lower electronic states and Bader charges (96 atoms): 912 s on 8 vCPUs (AMD EPYC 9755).", "the phases, bands and saddle relaxed again in r²SCAN, in our DFT code, with steps from PET-MAD (96 atoms): 746 s on 8 vCPUs (AMD EPYC 9755).", "r²SCAN single points in our DFT code, with a search for lower electronic states (96 atoms): 383 s on 8 vCPUs (AMD EPYC 9755).", "the phases, bands and saddle relaxed again in PBEsol, in our DFT code, with steps from PET-MAD (96 atoms): 710 s on 8 vCPUs (AMD EPYC 9755).", "PBEsol single points in our DFT code, with a search for lower electronic states (96 atoms): 73 s on 8 vCPUs (AMD EPYC 9755).", "the phases, bands and saddle relaxed again in LDA, in our DFT code, with steps from PET-MAD (96 atoms): 733 s on 8 vCPUs (Intel Xeon 6975P-C).", "LDA single points in our DFT code, with a search for lower electronic states (96 atoms): 69 s on 8 vCPUs (AMD EPYC 9755).", "HSE06 single points in our DFT code, with a search for lower electronic states (96 atoms): 45 s on one H100.", "r²SCAN+rVV10 single points in our DFT code, with a search for lower electronic states and Berry phases (96 atoms): 720 s on 8 vCPUs (AMD EPYC 9755).", "r²SCAN single points in our DFT code, with a search for lower electronic states and Berry phases (96 atoms): 517 s on 8 vCPUs (AMD EPYC 9755).", "PBEsol single points in our DFT code, with a search for lower electronic states and Berry phases (96 atoms): 141 s on 8 vCPUs (AMD EPYC 9755).", "LDA single points in our DFT code, with a search for lower electronic states and Berry phases (96 atoms): 163 s on 8 vCPUs (AMD EPYC 9755)."]}